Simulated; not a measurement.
{"formula": "C8H20NiO8", "space_group": "P-1", "property": "band gap and magnetic moments under pressure", "method": {"name": "r²SCAN+rVV10, from cells of slightly less and more volume with the shape and atoms relaxed, at 0 K", "program": "dft", "known_error": "In our tests of r²SCAN on nine mostly stiff crystals without moments, the gap's dE/d ln V was on average 1.0 eV from the measured one and its dE/dP 7 meV per GPa, though a soft crystal's error per GPa can be many times that, and those tests say nothing of a magnet's slopes."}, "notes": ["Its molecules, chains or layers are only weakly bound to one another, so the modulus, and any slope per GPa, is rough.", "The remaining notes are on the crystal's structure and ground state.", "Without a U, the gap in r²SCAN+rVV10 of a compound with moments on an open d shell can be several times too narrow.", "r²SCAN+rVV10 can choose the wrong magnetic order, or give one to a crystal that really has none."], "caution": "Some of these results are doubtful; see the notes after them.", "structure": {"cell": {"a": 4.779, "b": 6.197, "c": 10.317, "alpha": 74.31, "beta": 85.83, "gamma": 77.16}, "sites": [["Ni", "1a", 0, 0, 0], ["H", "2i", 0.0761, 0.513, 0.3861], ["H", "2i", 0.177, 0.3263, 0.8189], ["H", "2i", 0.2259, 0.0945, 0.4013], ["H", "2i", 0.2543, 0.6479, 0.951], ["H", "2i", 0.2936, 0.6944, 0.5438], ["H", "2i", 0.4217, 0.0994, 0.8351], ["H", "2i", 0.3636, 0.5663, 0.2755], ["H", "2i", 0.4127, 0.2726, 0.5673], ["H", "2i", 0.4955, 0.7558, 0.9858], ["H", "2i", 0.4706, 0.8599, 0.6989], ["C", "2i", 0.1338, 0.2437, 0.1977], ["C", "2i", 0.2965, 0.4391, 0.3608], ["C", "2i", 0.3073, 0.2201, 0.3189], ["C", "2i", 0.4903, 0.3922, 0.4805], ["O", "2i", 0.0961, 0.6096, 0.8272], ["O", "2i", 0.2138, 0.159, 0.8325], ["O", "2i", 0.2312, 0.103, 0.1255], ["O", "2i", 0.3161, 0.7112, 0.0212]], "relaxed_in": "r²SCAN+rVV10", "starting_structure": "a measured one from the Crystallography Open Database"}, "values": {"gap_slope_with_pressure_meV_per_GPa": 23.3, "gap_slope_with_log_volume_eV": -0.41, "least_direct_gap_slope_with_log_volume_eV": -0.35, "log_moment_slope_with_log_volume": -0.01, "hydrostatic_bulk_modulus_GPa": 17.8}, "ground_state": {"method": "r²SCAN+rVV10", "program": "dft", "energy_above_hull_meV_per_atom": 55, "band_gap_eV": 3.61, "magnetic_order": "antiferromagnetic"}, "notes_on_the_results": {"notes": ["With 2% less and more volume (steps of 0.02 in ln V), and the shape and atoms relaxed, in the same magnetic order, the pressure changes by +0.39 and −0.32 GPa, which is a bulk modulus of 17.8 GPa. Each 1% of volume changes a by 0.20%, b by 0.19% and c by 0.43%, and the angles too.", "The r²SCAN+rVV10 gap changes by +8 meV when squeezed and by −8 meV when stretched, so dE/d ln V is −0.41 eV and dE/dP is 23.3 meV per GPa.", "The least direct gap changes by +7 meV when squeezed and by −7 meV when stretched, so its dE/d ln V is −0.35 eV and its dE/dP is 19.9 meV per GPa.", "The integral of the spin density's size, which is 0.06 μB per atom, changes by +0.02% when squeezed and by −0.02% when stretched, so d ln m/d ln V is −0.01.", "A slope of under 1 eV in the volume is within the method's error, so even its sign is unsure.", "The remaining notes are on the crystal's structure and ground state.", "Its volume ends 7% smaller than in the measured structure from which it began. The calculation leaves out thermal and zero-point expansion."]}, "run_times": {"this_property": ["r²SCAN+rVV10 relaxation in a fixed cell, 9 runs (74 atoms, 84 k-points, spin-polarised): from 63 s (2 steps) to 2.6 min (8 steps) on 16 vCPUs (AMD EPYC), summing to 17 min.", "r²SCAN+rVV10 single point with band energies, 3 runs (74 atoms, 84 k-points, bands at 50 k-points, spin-polarised): 56 to 66 s each on 16 vCPUs (AMD EPYC), summing to 3.0 min.", "Together these used 5.5 vCPU-hours."]}}